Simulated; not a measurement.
{"formula": "Ba2Sn3O8", "space_group": "C2/m", "property": "core-level shift in X-ray photoemission", "of": {"line": "O 1s", "reference": "IrO₂, in space group 136"}, "method": {"name": "r²SCAN without spin–orbit coupling, with a core electron taken out of one atom in a supercell of 52 atoms, and the valence electrons relaxed (ΔSCF). Our own script subtracts the reference crystal's result", "program": "VASP 6.6.1, with our DFT code and pydefect 0.10.1 for a charged supercell's images", "known_error": "In our tests on 16 lines of oxides with a gap, 11 shifts were 0.4 to 1.5 eV above the measured ones, by 1.1 on average, and the others, which were Ti's and those of the narrow-gap Bi₂O₂Se, were up to 0.8 below them."}, "notes": ["The hole leaves the supercell charged. The screening part includes a correction of +0.58 eV for its periodic images, with the electrons' permittivity of 3.3 to 3.7 that our DFT code gives in r²SCAN.", "Counted from the valence band's top, as the known error's measurements of such crystals are too, a shift tells as much of that top as of the atom's charge. Counted from the Fermi level, as most spectra are, the line would lie higher by up to that top's real distance from the conduction band. The top is r²SCAN's, whose error differs between kinds of state, so a small shift between two crystals with unlike tops may be the functional's.", "The sites of O are numbered as the structure lists them, and a value without a site is the mean over its atoms.", "A positive shift is a higher binding energy than the reference's. The initial-state part is from the level's depth in the ground state, and the screening part is positive where the hole is screened less well than in the reference. Satellites, vibrations and surfaces are left out.", "The level's depth is from the crystal's own cell, and the screening part from two runs of the supercell with the same settings, with the hole and without. There the hole's atom is a species of its own, and the others may have softer PAW files.", "The reference was calculated at its measured structure.", "The remaining notes are on the crystal's structure and ground state.", "The gap in r²SCAN is typically 20 to 30% too narrow, by our tests."], "structure": {"cell": {"a": 12.628, "b": 6.49, "c": 5.475, "beta": 110.01}, "sites": [["Ba", "4i", 0.2822, 0, 0.832], ["Sn", "2a", 0, 0, 0], ["Sn", "4h", 0, 0.2594, 0.5], ["O", "4i", 0.0914, 0, 0.4031], ["O", "4i", 0.3966, 0, 0.5215], ["O", "8j", 0.0929, 0.2169, 0.8853]], "relaxed_in": "r²SCAN", "starting_structure": "a calculated one, made by putting other elements into a structure from the Materials Project or the Crystallography Open Database and relaxing it with the learned potential PET-OMat"}, "values": {"binding_energy_from_the_valence_band_top_eV": 528.06, "binding_energy_shift_eV": -1.94, "initial_state_part_eV": -3.55, "screening_part_eV": 1.61, "binding_energy_from_the_valence_band_top_by_site_eV": {"O1": 528.36, "O2": 527.93, "O3": 527.97}, "binding_energy_shift_by_site_eV": {"O1": -1.64, "O2": -2.07, "O3": -2.03}, "initial_state_part_by_site_eV": {"O1": -3.15, "O2": -3.66, "O3": -3.69}, "screening_part_by_site_eV": {"O1": 1.51, "O2": 1.6, "O3": 1.66}, "counted_from": "the valence band's top", "reference_counted_from": "the Fermi level"}, "ground_state": {"method": "r²SCAN", "program": "our DFT code", "energy_above_hull_meV_per_atom": 46, "magnetic_order": "none"}, "run_times": {"this_property": ["Our DFT code, r²SCAN DFPT permittivity and Born charges with their ground state (13 atoms, 100 k-points, 100-point k-mesh for the density and further k-points of its own for the field's response): 15 s on 16 vCPUs (AMD EPYC).", "pydefect, image-charge correction: 1 s on 4 vCPUs (Intel Xeon).", "Its runs, timed or not, include those on its reference."]}}